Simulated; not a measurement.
{"material": "amorphous SiO₂/largely crystalline HfO₂ with an oxide layer of 75% Ga and 25% Sc", "family": "dipole layers between amorphous silica and largely crystalline hafnia", "design": {"dopant": "Sc", "codopant": "Ga", "share": 75}, "added_cations_1e14_per_cm2": {"Ga": 5.44, "Sc": 1.81}, "method": "Learned potentials made this structure. NEP89 quenched the two films, and PET-MAD relaxed them, and then, with every mass set to 25 u, melted the middle of the stack at 5000 K, held it at 3200 K for 4.5 ps, cooled it to 1400 K in 9 ps and then to 100 K, and relaxed it. r²SCAN at 500 eV (PAW, Γ point, dipole correction) then relaxed it for up to 12 steps, towards 0.12 eV/Å. Atoms tagged 0 stayed where the potentials put them, and those tagged 2 moved as one body. The undoped stacks' and crystalline oxides' values were calculated beforehand in the DFT code, with the same PAW files. A threshold shift is the vacuum step of a blank, which is the same stack with a layer of HfO₂, less this stack's.", "check_against_measurements": "This method missed its check: for six elements, differences between mean shifts were 0.32 V off, where 0.25 was allowed and predicting no change gives 0.44. That supports a large change's direction, and not its size. The other quantities are unchecked. No measured shift was compared for Ga. Measured with Sc alone, in other stacks: −0.05 V for a whole film of its oxide, with fixed charge taken out (Adachi et al., ECS Transactions 11(4), 157, 2007).", "limits": "There is no silicon channel, gate metal or fixed charge, and the layer was put at the interface by hand. The potentials have no explicit long-range electrostatics. PET-MAD's energies favour large dipoles more than r²SCAN's do, so it probably exaggerates differences between layers. The slab's free faces can set its gap. The melt's height is fixed by an assumed volume for each oxide, which the added thickness mostly repeats.", "note": "This is one small glass. Its step scatters from glass to glass by 0.6 to 1.2 V, depending on the layer, so only the mean of many is a prediction. A state's shares are as the DFT code divides it among the atoms, and another division would give other shares.", "zero_of_the_shifts": "The blank only adds HfO₂ to HfO₂, which should shift nothing, yet its vacuum step lies 0.26 ± 0.05 V from that of the stack with no layer, for an unknown cause. So the zero of these shifts is unsure by about that much, and those from the blank were mostly more negative than the measured ones.", "threshold_shift_of_all_cells_V": {"mean": 0.043, "standard_error": 0.068, "cells": 127, "mean_from_the_stack_with_no_layer": 0.308}, "r2SCAN": {"vacuum_step_hafnia_less_silica_eV": -0.769, "slab_gap_eV": 4.406, "highest_filled_state_shares": {"Si": 0.0, "O": 0.94, "Hf": 0.05, "Sc": 0.0, "Ga": 0.01}, "lowest_empty_state_shares": {"Si": 0.08, "O": 0.59, "Hf": 0.09, "Sc": 0.09, "Ga": 0.15}, "threshold_shift_V": -0.623, "largest_force_left_eV_per_angstrom": 0.105, "dopants": {"Ga": {"effective_coordination_number": 4.06, "oxygen_bond_angstrom": 1.857, "share_of_its_oxygens_on_Si": 0.25, "share_of_its_oxygens_on_Hf": 0.75}, "Sc": {"effective_coordination_number": 4.42, "oxygen_bond_angstrom": 2.053, "share_of_its_oxygens_on_Si": 0.2, "share_of_its_oxygens_on_Hf": 0.8}}, "Si_O_Si_bridges": 45, "oxygens_on_one_Si": 6, "O_O_bonds": 0}, "structure_from_the_learned_potentials": {"cell_angstrom": [10.5, 10.5, 29.0], "elements": "Si O O O O O O O O O Si Si O Si O O O O O Si O O Si Si Si O O Si O O O O O Si Si Si Si O O O Si O Si O O Si O Si O O O O O O O Si Si O O Si O Si Si O O Si O O O O O Si Hf Hf O Hf Hf O O O Hf O Hf O O O O O O O O O O O Hf Hf O O O O O O O O O O O Hf O O O Hf O Hf Hf O Hf O O Hf O Hf Hf O O Hf O O Hf O O Hf Hf O Hf O O O Hf O Hf O O Hf Sc O Sc Ga O Ga O Ga O Ga Ga Ga O O O O O O O O", "tags": "01001000000011111010000110011010001111010101011010101011001001100001111011121212221222222221112211222112122112121211121212221112211121211112122111111111111111111111", "positions_angstrom": [[1.001, 0.464, 6.422], [0.612, 9.118, 10.195], [0.733, 9.462, 5.796], [10.414, 1.648, 6.081], [5.181, 8.399, 12.094], [9.079, 9.995, 8.76], [3.467, 5.588, 7.635], [7.79, 6.24, 5.434], [2.524, 7.428, 5.809], [0.857, 7.606, 7.747], [3.625, 1.691, 6.886], [9.263, 5.832, 6.017], [9.573, 1.618, 12.586], [6.823, 8.179, 11.912], [7.375, 9.048, 10.623], [4.558, 5.714, 13.5], [5.181, 4.809, 11.045], [1.061, 4.887, 7.984], [2.729, 9.68, 12.161], [0.24, 6.236, 8.377], [2.949, 3.075, 7.373], [9.174, 3.035, 8.114], [0.988, 7.881, 6.145], [4.379, 4.561, 12.422], [2.059, 3.274, 11.139], [4.939, 6.402, 5.486], [7.831, 2.153, 6.056], [2.722, 0.665, 12.793], [0.412, 6.457, 9.958], [4.55, 7.909, 7.566], [5.145, 1.415, 10.766], [6.599, 3.22, 8.114], [0.977, 0.293, 8.028], [2.572, 4.368, 8.247], [9.777, 2.193, 11.131], [0.076, 10.343, 9.289], [1.011, 7.702, 10.873], [7.149, 6.569, 11.726], [10.41, 6.859, 5.425], [7.772, 8.523, 13.168], [3.802, 6.824, 6.601], [8.355, 2.567, 10.437], [9.294, 2.764, 6.49], [7.564, 4.84, 9.786], [5.089, 1.95, 6.218], [6.438, 5.7, 10.569], [2.666, 3.803, 9.753], [7.906, 3.385, 9.091], [2.422, 1.779, 11.595], [3.947, 0.714, 8.12], [6.834, 1.315, 12.981], [9.305, 6.053, 7.641], [0.069, 1.171, 10.188], [6.349, 5.993, 7.596], [0.41, 3.5, 11.271], [5.383, 1.647, 12.4], [7.565, 9.588, 9.09], [6.233, 4.165, 5.66], [2.67, 7.571, 10.93], [6.339, 5.727, 5.99], [6.504, 0.295, 8.864], [4.95, 0.431, 9.426], [3.776, 8.756, 11.311], [2.498, 0.951, 5.974], [7.126, 8.416, 8.071], [6.422, 2.822, 6.527], [9.533, 4.225, 5.765], [0.24, 7.322, 12.25], [5.66, 6.915, 9.797], [4.267, 0.812, 13.251], [4.289, 9.556, 9.988], [5.906, 7.376, 8.302], [1.837, 3.1, 19.42], [8.882, 2.722, 19.354], [9.274, 5.7, 13.875], [8.795, 7.085, 23.147], [5.128, 8.35, 19.41], [1.791, 8.34, 21.562], [3.936, 4.345, 16.059], [1.794, 0.365, 21.757], [3.544, 9.752, 22.046], [5.294, 8.34, 21.564], [3.769, 5.529, 17.931], [0.047, 5.936, 23.57], [3.544, 3.129, 23.517], [8.794, 5.613, 21.761], [0.044, 8.375, 23.519], [5.292, 3.089, 21.561], [7.04, 3.128, 23.516], [7.043, 8.378, 23.522], [3.545, 0.689, 23.571], [1.767, 6.055, 14.253], [10.295, 5.66, 16.298], [4.98, 3.15, 12.915], [3.544, 4.5, 22.046], [0.044, 9.75, 22.049], [5.636, 6.65, 18.46], [8.454, 6.469, 18.567], [0.045, 3.127, 23.515], [7.043, 0.688, 23.575], [1.794, 3.09, 21.561], [9.104, 1.126, 18.02], [0.187, 1.836, 19.812], [3.545, 5.938, 23.573], [1.748, 9.82, 18.009], [8.793, 8.34, 21.564], [5.296, 0.364, 21.757], [1.004, 7.182, 15.796], [7.095, 4.197, 19.947], [5.293, 5.614, 21.758], [8.954, 3.981, 17.685], [7.044, 9.75, 22.051], [3.315, 7.141, 19.148], [1.796, 7.085, 23.144], [5.31, 2.866, 19.433], [0.336, 3.667, 14.248], [7.2, 0.197, 17.792], [8.793, 0.364, 21.762], [3.547, 1.768, 19.873], [5.295, 1.835, 23.144], [7.023, 9.189, 19.902], [8.794, 1.836, 23.146], [5.293, 7.085, 23.147], [7.042, 5.939, 23.571], [0.051, 7.001, 19.95], [3.434, 0.495, 18.351], [5.208, 9.792, 18.005], [0.045, 0.688, 23.571], [1.795, 1.837, 23.144], [3.751, 4.32, 19.748], [10.467, 4.239, 19.904], [1.643, 8.254, 19.408], [7.042, 4.501, 22.046], [1.837, 1.79, 17.884], [0.045, 4.501, 22.045], [1.823, 4.77, 18.156], [6.994, 1.666, 19.285], [3.478, 9.552, 19.932], [8.867, 8.285, 19.411], [1.797, 5.615, 21.754], [9.206, 4.15, 15.452], [3.54, 8.379, 23.516], [8.793, 3.09, 21.562], [10.384, 5.625, 18.4], [0.516, 5.218, 12.992], [10.447, 9.596, 19.828], [5.5, 3.071, 16.163], [7.007, 5.398, 18.545], [2.713, 4.351, 12.198], [9.284, 7.601, 13.557], [6.693, 1.093, 16.059], [3.457, 5.699, 14.922], [5.736, 4.223, 17.812], [0.328, 0.531, 18.464], [0.169, 1.82, 14.036], [7.596, 1.719, 14.578], [10.316, 8.349, 14.845], [3.114, 6.831, 16.363], [9.304, 1.961, 15.255], [1.67, 0.849, 13.982], [4.723, 1.924, 17.64], [8.389, 9.148, 17.695], [7.249, 3.601, 15.143], [0.774, 7.445, 17.744]]}, "structure_after_r2SCAN": {"cell_angstrom": [10.5, 10.5, 29.0], "elements": "Si O O O O O O O O O Si Si O Si O O O O O Si O O Si Si Si O O Si O O O O O Si Si Si Si O O O Si O Si O O Si O Si O O O O O O O Si Si O O Si O Si Si O O Si O O O O O Si Hf Hf O Hf Hf O O O Hf O Hf O O O O O O O O O O O Hf Hf O O O O O O O O O O O Hf O O O Hf O Hf Hf O Hf O O Hf O Hf Hf O O Hf O O Hf O O Hf Hf O Hf O O O Hf O Hf O O Hf Sc O Sc Ga O Ga O Ga O Ga Ga Ga O O O O O O O O", "tags": "01001000000011111010000110011010001111010101011010101011001001100001111011121212221222222221112211222112122112121211121212221112211121211112122111111111111111111111", "positions_angstrom": [[1.001, 0.464, 6.422], [0.633, 9.145, 10.164], [0.733, 9.462, 5.796], [10.414, 1.648, 6.081], [5.157, 8.424, 12.095], [9.079, 9.995, 8.76], [3.467, 5.588, 7.635], [7.79, 6.24, 5.434], [2.524, 7.428, 5.809], [0.857, 7.606, 7.747], [3.625, 1.691, 6.886], [9.263, 5.832, 6.017], [9.625, 1.709, 12.609], [6.795, 8.196, 11.912], [7.362, 9.047, 10.616], [4.55, 5.818, 13.438], [5.186, 4.799, 11.041], [1.061, 4.887, 7.984], [2.705, 9.728, 12.19], [0.24, 6.236, 8.377], [2.949, 3.075, 7.373], [9.174, 3.035, 8.114], [0.988, 7.881, 6.145], [4.352, 4.627, 12.414], [2.055, 3.321, 11.136], [4.939, 6.402, 5.486], [7.831, 2.153, 6.056], [2.721, 0.729, 12.802], [0.423, 6.473, 9.952], [4.55, 7.909, 7.566], [5.158, 1.473, 10.76], [6.599, 3.22, 8.114], [0.977, 0.293, 8.028], [2.572, 4.368, 8.247], [9.791, 2.233, 11.135], [0.068, 10.368, 9.289], [1.008, 7.738, 10.853], [7.128, 6.587, 11.722], [10.41, 6.859, 5.425], [7.721, 8.565, 13.169], [3.802, 6.824, 6.601], [8.361, 2.583, 10.44], [9.294, 2.764, 6.49], [7.561, 4.846, 9.779], [5.089, 1.95, 6.218], [6.434, 5.705, 10.568], [2.686, 3.821, 9.751], [7.906, 3.385, 9.091], [2.434, 1.833, 11.59], [3.947, 0.714, 8.12], [6.84, 1.492, 12.992], [9.305, 6.053, 7.641], [0.056, 1.186, 10.194], [6.349, 5.993, 7.596], [0.412, 3.541, 11.227], [5.373, 1.726, 12.406], [7.565, 9.588, 9.09], [6.233, 4.165, 5.66], [2.662, 7.615, 10.937], [6.339, 5.727, 5.99], [6.504, 0.295, 8.864], [4.953, 0.463, 9.438], [3.752, 8.805, 11.332], [2.498, 0.951, 5.974], [7.126, 8.416, 8.071], [6.422, 2.822, 6.527], [9.533, 4.225, 5.765], [0.202, 7.399, 12.207], [5.648, 6.912, 9.791], [4.282, 0.835, 13.221], [4.278, 9.604, 10.015], [5.906, 7.376, 8.302], [1.743, 3.534, 19.38], [8.791, 3.146, 19.339], [9.275, 5.815, 13.839], [8.686, 7.537, 23.101], [5.004, 8.792, 19.372], [1.682, 8.791, 21.517], [3.88, 4.662, 16.04], [1.686, 0.817, 21.711], [3.435, 10.203, 22.0], [5.185, 8.791, 21.519], [3.704, 5.947, 17.888], [-0.062, 6.387, 23.524], [3.435, 3.58, 23.472], [8.685, 6.065, 21.715], [-0.065, 8.827, 23.473], [5.183, 3.541, 21.515], [6.931, 3.579, 23.471], [6.934, 8.83, 23.476], [3.436, 1.14, 23.525], [1.768, 6.284, 14.174], [10.302, 5.95, 16.226], [4.892, 3.206, 12.944], [3.435, 4.952, 22.0], [-0.065, 10.202, 22.003], [5.546, 7.092, 18.44], [8.377, 6.878, 18.493], [-0.064, 3.579, 23.47], [6.934, 1.14, 23.53], [1.686, 3.542, 21.515], [8.985, 1.53, 18.034], [0.1, 2.269, 19.787], [3.436, 6.39, 23.528], [1.633, 10.266, 17.971], [8.684, 8.792, 21.519], [5.187, 0.816, 21.711], [1.006, 7.454, 15.721], [7.007, 4.649, 19.9], [5.184, 6.066, 21.712], [8.935, 4.34, 17.634], [6.935, 10.202, 22.005], [3.225, 7.588, 19.057], [1.687, 7.537, 23.099], [5.223, 3.307, 19.401], [0.381, 3.822, 14.274], [7.093, 0.585, 17.823], [8.684, 0.815, 21.716], [3.442, 2.207, 19.832], [5.186, 2.287, 23.099], [6.916, 9.654, 19.838], [8.685, 2.288, 23.1], [5.184, 7.537, 23.101], [6.933, 6.39, 23.525], [-0.044, 7.448, 19.851], [3.329, 0.94, 18.31], [5.087, 10.216, 17.967], [-0.064, 1.14, 23.526], [1.686, 2.289, 23.098], [3.671, 4.764, 19.701], [10.37, 4.687, 19.858], [1.543, 8.688, 19.334], [6.934, 4.953, 22.0], [1.731, 2.239, 17.836], [-0.064, 4.953, 22.0], [1.758, 5.194, 18.124], [6.894, 2.109, 19.28], [3.361, 9.992, 19.885], [8.765, 8.7, 19.368], [1.688, 6.067, 21.708], [9.214, 4.378, 15.444], [3.431, 8.83, 23.47], [8.684, 3.541, 21.516], [10.311, 6.033, 18.325], [0.546, 5.325, 12.979], [10.328, 10.027, 19.78], [5.469, 3.438, 16.148], [6.908, 5.854, 18.505], [2.686, 4.428, 12.177], [9.275, 7.702, 13.518], [6.587, 1.456, 16.064], [3.446, 5.97, 14.858], [5.685, 4.651, 17.765], [0.222, 0.964, 18.432], [0.179, 1.975, 14.081], [7.555, 1.981, 14.596], [10.298, 8.564, 14.729], [3.119, 7.175, 16.253], [9.273, 2.17, 15.251], [1.69, 0.99, 13.995], [4.651, 2.354, 17.627], [8.289, 9.553, 17.655], [7.26, 3.874, 15.102], [0.763, 7.827, 17.642]]}, "run_times": ["melt and quench of 2 cells with the learned potential PET-MAD, 64 runs (164 atoms): 2,055 to 5,384 s each on 4 vCPUs (AMD EPYC, Intel Xeon).", "r²SCAN relaxation, 128 runs (164 atoms): 103 to 858 s each on 16 vCPUs (AMD EPYC, Intel Xeon).", "HSE06 single point, 4 runs (164 atoms): 388 to 704 s each on 16 vCPUs (AMD EPYC, Intel Xeon)."]}